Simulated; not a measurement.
{"formula": "Ca3B2N4", "space_group": "Cmce", "property": "electric field gradients and quadrupole couplings", "method": {"name": "r²SCAN", "program": "dft", "known_error": "In our tests on 74 crystals, 83 quadrupole couplings of various elements lay typically 10% from the measured ones, and within 25% four times in five, though small ones can be far off."}, "notes": ["The gradients are for atoms at rest. Vzz is the tensor's principal value of largest size. A coupling is the size of eQVzz/h, for the isotope's tabulated quadrupole moment Q (Stone, IAEA, INDC(NDS)-0833, 2021). A site's number counts its element's sites in the structure's order.", "The remaining notes are on the crystal's structure and ground state.", "The gap in r²SCAN is typically 20 to 30% too narrow, by our tests."], "structure": {"cell": {"a": 10.195, "b": 7.307, "c": 20.92}, "sites": [["Ca", "4a", 0, 0, 0], ["Ca", "8f", 0, 0.034, 0.2456], ["Ca", "8f", 0, 0.2371, 0.8792], ["Ca", "16g", 0.2461, 0.0232, 0.3773], ["B", "8c", 0.25, 0.25, 0], ["B", "8e", 0.25, 0.2855, 0.25], ["B", "8f", 0, 0.2285, 0.63], ["N", "8f", 0, 0.0503, 0.6432], ["N", "8f", 0, 0.09, 0.1214], ["N", "16g", 0.1584, 0.2146, 0.7956], ["N", "16g", 0.1787, 0.2086, 0.9485]], "relaxed_in": "r²SCAN", "starting_structure": "a calculated one from the Materials Project"}, "values": {"sites": {"Ca1": {"Vzz_1e21_V_per_m2": 2.04, "asymmetry": 0.27, "isotope": "43Ca", "quadrupole_coupling_size_MHz": 2.01, "highest_NQR_line_MHz": 0.427}, "Ca2": {"Vzz_1e21_V_per_m2": -3.31, "asymmetry": 0.51, "isotope": "43Ca", "quadrupole_coupling_size_MHz": 3.27, "highest_NQR_line_MHz": 0.681}, "Ca3": {"Vzz_1e21_V_per_m2": 1.1, "asymmetry": 0.02, "isotope": "43Ca", "quadrupole_coupling_size_MHz": 1.09, "highest_NQR_line_MHz": 0.233}, "Ca4": {"Vzz_1e21_V_per_m2": -2.49, "asymmetry": 0.38, "isotope": "43Ca", "quadrupole_coupling_size_MHz": 2.45, "highest_NQR_line_MHz": 0.518}, "B1": {"Vzz_1e21_V_per_m2": -3.71, "asymmetry": 0.02, "Vzz_axis": "towards a neighbouring N", "isotope": "11B", "quadrupole_coupling_size_MHz": 3.64, "highest_NQR_line_MHz": 1.82}, "B2": {"Vzz_1e21_V_per_m2": -3.65, "asymmetry": 0.0, "Vzz_axis": "towards a neighbouring N", "isotope": "11B", "quadrupole_coupling_size_MHz": 3.59, "highest_NQR_line_MHz": 1.79}, "B3": {"Vzz_1e21_V_per_m2": -3.67, "asymmetry": 0.01, "Vzz_axis": "towards a neighbouring N", "isotope": "11B", "quadrupole_coupling_size_MHz": 3.6, "highest_NQR_line_MHz": 1.8}, "N1": {"Vzz_1e21_V_per_m2": -1.28, "asymmetry": 0.66, "isotope": "14N", "quadrupole_coupling_size_MHz": 0.633, "highest_NQR_line_MHz": 0.578}, "N2": {"Vzz_1e21_V_per_m2": -1.31, "asymmetry": 0.41, "isotope": "14N", "quadrupole_coupling_size_MHz": 0.646, "highest_NQR_line_MHz": 0.55}, "N3": {"Vzz_1e21_V_per_m2": -1.48, "asymmetry": 0.23, "isotope": "14N", "quadrupole_coupling_size_MHz": 0.732, "highest_NQR_line_MHz": 0.591}, "N4": {"Vzz_1e21_V_per_m2": 1.33, "asymmetry": 0.56, "isotope": "14N", "quadrupole_coupling_size_MHz": 0.656, "highest_NQR_line_MHz": 0.583}}}, "ground_state": {"method": "r²SCAN", "program": "dft", "energy_above_hull_meV_per_atom": 0, "magnetic_order": "none"}, "notes_on_the_results": {"notes": ["By Löwdin's projections, B1's p orbital along the axis of Vzz holds 0.81 electrons, and the two across it 0.65 each on average; B2's p orbital along the axis of Vzz holds 0.82 electrons, and the two across it 0.68 each on average; B3's p orbital along the axis of Vzz holds 0.81 electrons, and the two across it 0.67 each on average. These counts move charge from anions to cations, so they compare only between sites with like neighbours, and to about 0.03 electron. In our tests an imbalance of under 0.2 electron followed the gradient poorly."]}, "run_times": {"this_property": ["r²SCAN single point with electric field gradients (54 atoms, 50 k-points): 36 s on 16 vCPUs (Intel Xeon).", "r²SCAN single point (54 atoms, 50 k-points): 32 s on 16 vCPUs (AMD EPYC).", "Together these used 18 vCPU-minutes."]}}